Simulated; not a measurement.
{"formula": "Na2(HF2)F2", "space_group": "P2/m", "property": "effective masses", "method": {"name": "r²SCAN without spin–orbit coupling or phonons, as the bare bands' conductivity masses, averaged over each edge's carriers at 300 K", "program": "The DFT code and BoltzTraP2 26.3.1"}, "notes": ["A carrier's mass is the harmonic mean over directions.", "The distance to the next band is the least at one k-point, among the states within 0.1 eV of the edge.", "A density-of-states mass is that of one band with both spins which would hold as many carriers.", "The moments are held in their order, which a real crystal may have lost at 300 K. Another order, even of nearly the same energy, can halve or double a heavy mass.", "Values are capped at 50 mₑ. A heavier mass is only rough, and the interpolation's noise can make it far too light.", "Coordinates of k are in the reciprocal axes of the conventional cell.", "The remaining notes are on the crystal's structure and ground state.", "Where the moments lie on non-metals, the gap in r²SCAN can be far narrower than a hybrid functional's.", "r²SCAN can choose the wrong magnetic order, or give one to a crystal that really has none."], "caution": "Some of these results are doubtful; see the notes after them.", "structure": {"cell": {"a": 4.642, "b": 3.512, "c": 5.969, "beta": 110.8}, "sites": [["Na", "1a", 0, 0, 0], ["Na", "1h", 0.5, 0.5, 0.5], ["H", "1c", 0, 0, 0.5], ["F", "2m", 0.1678, 0, 0.4018], ["F", "2n", 0.35, 0.5, 0.0805]], "relaxed_in": "r²SCAN", "starting_structure": "a calculated one from the Materials Project"}, "values": {"electron_mass_mₑ": 5.8, "electron_masses_by_direction_mₑ": {"along a": 2.2, "along b": 17, "normal to the ab plane": "over 50"}, "electron_density_of_states_mass_mₑ": 7.3, "effective_density_of_conduction_states_at_300_K_per_cm3": 4.9e+20, "conduction_bottom_at": "zone-boundary point k = (0.5, 0, −0.5)", "distance_to_the_next_conduction_band_of_its_spin_eV": "over 5", "distance_to_the_conduction_bottom_of_the_other_spin_eV": "over 5", "hole_mass_mₑ": 14, "hole_masses_by_direction_mₑ": {"along b": 7.3, "at 13° from a": 15, "at 13° from the normal to the ab plane": "over 50"}, "hole_density_of_states_mass_mₑ": 11, "effective_density_of_valence_states_at_300_K_per_cm3": 9.7e+20, "valence_top_at": "zone-boundary point k = (0.5, 0, −0.5)", "distance_to_the_next_valence_band_of_its_spin_eV": 0.0, "distance_to_the_valence_top_of_the_other_spin_eV": 0.26}, "ground_state": {"method": "r²SCAN", "program": "dft", "energy_above_hull_meV_per_atom": 41, "magnetic_order": "ferromagnetic", "kind_of_order_is_decided_in_this_method": false}, "notes_on_the_results": {"notes": ["Electrons, whose edge lies at the zone-boundary point k = (0.5, 0, −0.5): 2.21 mₑ along a, 17.0 along b and 180 normal to the ab plane, with a harmonic mean of 5.81. Their density-of-states mass, that of one band with both spins which would hold as many carriers as all their valleys do, is 7.27 mₑ. At the edge's own wavevector, the next band of its spin lies 7.14 eV higher. Among the states within 0.1 eV of the edge, that vertical distance falls to about 6.22 eV. The other spin's edge lies about 5.31 eV higher.", "Holes, whose edge lies at the zone-boundary point k = (0.5, 0, −0.5): 7.26 mₑ along b, 15.2 at 13° from a and 66 at 13° from the normal to the ab plane, with a harmonic mean of 13.7. Their density-of-states mass, that of one band with both spins which would hold as many carriers as all their valleys do, is 11.4 mₑ. At the edge's own wavevector, the next band of its spin lies 0.05 eV lower. Among the states within 0.1 eV of the edge, that vertical distance falls to zero. The other spin's edge lies about 0.26 eV lower.", "The gap of these bands, 2.25 eV, is well under HSE06's, 4.20, so their edges may be other states than the real ones, or have other shapes.", "The remaining notes are on the crystal's structure and ground state.", "The magnetic order is undecided, since the lowest states are too close to rank with confidence.", "The gap depends on the order: in r²SCAN and on the same k-points, another state, with opposed spins and no net moment, has a gap that is 0.10 eV wider."], "on_the_method": {"known_error": "We have no test on magnets or on bands as narrow as its electrons' and holes', whose masses depend strongly on the functional, and whose real carriers often hop as small polarons."}}, "run_times": {"this_property": ["r²SCAN single point with band energies, 5 runs (7 atoms, 432 k-points, spin-polarised): from 11 s (bands at 285 k-points) to 17 s (bands at 162 k-points) on 16 vCPUs (Intel Xeon), summing to 66 s.", "r²SCAN single point with band energies (7 atoms, 432 k-points, bands at 1 k-point, spin-polarised): 17 s on 4 vCPUs (Intel Xeon).", "BoltzTraP2, band interpolation and Boltzmann transport (7 atoms, 6 bands, 451 irreducible k-points): 12 s on 4 vCPUs (Intel Xeon).", "Together these used 20 vCPU-minutes."]}}